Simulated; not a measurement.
{"formula": "Ba2Ca(HPO4)2(H2PO4)2", "space_group": "P2_1/c", "property": "relaxed structure and formation energy", "method": {"name": "r²SCAN", "program": "dft", "known_error": "On oxides and halides in our tests, it missed measured formation enthalpies by 0.07 eV per atom and volumes by 1% on average. Its competing phases and elements may have used any of our builds. Put on one zero, their energies agreed within 0.13 meV per atom in nine of ten, but about one magnetic run in fifty ended in another state."}, "notes": ["The hull is built from a list of measured and predicted phases of these elements, in the same method. Most of those were relaxed by a learned potential and then loosely by DFT, which in a few left the potential's cell as it was.", "The formation energy leaves out zero-point energy, which matters with so much hydrogen.", "A label such as H1 counts that element's sites, in the structure's order.", "The formation energy is relative to bcc Ba, fcc Ca, H₂ molecules, black P (measured enthalpies usually start from red P or else from white P, which lies higher) and O₂ molecules.", "Our list of phases has no other structure of this formula, so none was compared.", "The gap in r²SCAN is typically 20 to 30% too narrow, by our tests."], "values": {"formation_energy_eV_per_atom": -2.343, "energy_above_hull_meV_per_atom": 0, "cohesive_energy_eV_per_atom": 5.07, "band_gap_eV": 6.3, "gap_is_direct": true, "least_direct_gap_eV": 6.3, "density_g_per_cm3": 3.41, "volume_Å3_per_atom": 11.76, "magnetic_order": "none", "dimensions_of_bonding": 3, "is_polar": false, "nearest_neighbours_Å": {"H–O": 1.0, "P–O": 1.51, "Ca–O": 2.29, "Ba–O": 2.68}, "neighbours": {"Ba": "9 O at 2.68 to 3.07 Å [1 more O at 3.46 Å]", "Ca": "6 O (2 at 2.29, 2 at 2.36 and 2 at 2.37 Å) [CaO₆ octahedron, angles 84 to 96°]", "H1, H2 and H3": "1 O at 1.00 to 1.02 Å, facing 1 O at 1.51 to 1.63 Å (O–H···O 163 to 178°)", "P1 and P2": "4 O at 1.51 to 1.59 Å", "O1, O3 and O5": "1 P at 1.51 to 1.54 Å, 1 Ca at 2.29 to 2.37 Å and 1 Ba at 2.84 to 3.07 Å", "O2": "1 P at 1.51 Å and 1 Ba at 2.68 Å", "O4, O7 and O8": "1 H at 1.00 to 1.02 Å, 1 P at 1.58 to 1.59 Å and 1 Ba at 2.76 to 2.94 Å", "O6": "1 H at 1.51 Å (bonded to another atom), 1 P at 1.53 Å and 2 Ba at 2.87 and 2.96 Å"}, "lowest_mixture_of_other_formulas": [{"formula": "Ba(H2PO4)2", "space_group": "Pccn", "share_of_atoms": 0.517, "formation_energy_eV_per_atom": -2.09, "structure_is_from": "the Materials Project"}, {"formula": "BaCa(HPO4)2", "space_group": "P2_1/c", "share_of_atoms": 0.483, "formation_energy_eV_per_atom": -2.605, "structure_is_from": "the Materials Project"}], "energy_above_that_mixture_meV_per_atom": -4}, "measured": ["Measured at an unlisted temperature: a = 5.490 Å, b = 10.200 Å, c = 12.373 Å and β = 100.78° (Acta Crystallographica C, 1999; COD 2009164). The relaxed volume is 0.2% larger. In the measured cell, the relaxed fractional coordinates put every atom but H within 0.04 Å of its measured place, and every H within 0.28 Å. A measured place of H is often rough, above all where it was found with X-rays, which hardly see H and put it too near the atom that it is bonded to.", "Measured: volume 11.74 Å³/atom (293 K, diffraction)."], "structure": {"cell": {"a": 5.496, "b": 10.204, "c": 12.369, "beta": 100.5}, "sites": [["Ba", "4e", 0.1383, 0.1552, 0.3227], ["Ca", "2a", 0, 0, 0], ["H", "4e", 0.2964, 0.5344, 0.0645], ["H", "4e", 0.3847, 0.6737, 0.757], ["H", "4e", 0.4367, 0.1844, 0.063], ["P", "4e", 0.2361, 0.6943, 0.9457], ["P", "4e", 0.414, 0.0071, 0.7984], ["O", "4e", 0.0749, 0.7278, 0.5087], ["O", "4e", 0.1613, 0.6941, 0.822], ["O", "4e", 0.1812, 0.0078, 0.8476], ["O", "4e", 0.2425, 0.5458, 0.9818], ["O", "4e", 0.3614, 0.0562, 0.1279], ["O", "4e", 0.374, 0.5604, 0.1861], ["O", "4e", 0.4732, 0.1578, 0.782], ["O", "4e", 0.4828, 0.2378, 0.5209]], "relaxed_in": "r²SCAN", "before_relaxation": {"source": "a measured one from the Crystallography Open Database", "space_group": "P2_1/c", "cell": {"a": 5.49, "b": 10.2, "c": 12.373, "beta": 100.78}, "sites": [["Ba", "4e", 0.1412, 0.1554, 0.3234], ["Ca", "2a", 0, 0, 0], ["H", "4e", 0.285, 0.531, 0.054], ["H", "4e", 0.414, 0.673, 0.759], ["H", "4e", 0.455, 0.205, 0.053], ["P", "4e", 0.2332, 0.6937, 0.9457], ["P", "4e", 0.4137, 0.0088, 0.7987], ["O", "4e", 0.0706, 0.7286, 0.5083], ["O", "4e", 0.1588, 0.6949, 0.8222], ["O", "4e", 0.1836, 0.0106, 0.8491], ["O", "4e", 0.24, 0.5454, 0.9816], ["O", "4e", 0.3612, 0.0551, 0.1288], ["O", "4e", 0.3685, 0.5587, 0.1867], ["O", "4e", 0.4747, 0.1586, 0.7822], ["O", "4e", 0.4863, 0.2375, 0.5199]]}}, "notes_on_the_results": {"notes": ["DFT reaches this structure both by itself and after a learned potential has taken the relaxation's first steps. No distortion of lower symmetry was looked for, except any that an order of spins or orbitals brings, so the crystal may be unstable against one.", "Through its 9 O, Ba shares edges with 1 Ca and 2 P, and corners with 2 Ba, 1 Ca and 5 P. Through its 6 O, Ca shares edges with 2 Ba, and corners with 2 Ba and 6 P. Through its 4 O, P1 shares corners with 4 Ba and 1 Ca. Through its 4 O, P2 shares edges with 2 Ba, and corners with 1 Ba and 2 Ca.", "The relaxed crystal is itself among the listed phases, one from the Materials Project, and the Materials Project or the COD lists a sample in its space group.", "No moments survive from a start with parallel spins.", "The band gap is direct, at Γ. The valence bands are as high at the zone-boundary point k = (0, 0.5, 0), to within 0.01 eV. Here k is in the reciprocal axes of the conventional cell."]}, "run_times": {"relaxation_and_ground_state": ["The learned potential PET-MAD, first guess at the structure, which DFT may not use (58 atoms): 23 s on 4 vCPUs (Intel Xeon).", "r²SCAN single point, 3 runs (58 atoms): from 16 s (16 k-points, spin-polarised) to 24 s (72 k-points) on 16 vCPUs (AMD EPYC), summing to 57 s.", "r²SCAN relaxation, 2 runs (58 atoms): 21 s (16 k-points, 7 steps) and 28 s (12 k-points, 9 steps) on 16 vCPUs (AMD EPYC).", "r²SCAN single point with band energies, 2 runs (58 atoms, 16 k-points): 19 s (bands at 19 k-points) and 45 s (bands at 69 k-points) on 16 vCPUs (AMD EPYC).", "Together these used 47 vCPU-minutes."]}}